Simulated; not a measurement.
{"formula": "ZrW2O8", "space_group": "P2_13", "property": "piezoelectric response", "method": {"name": "r²SCAN, from the Berry phases and stresses of strained cells, the Born charges and the vibrations at Γ, at 0 K", "program": "dft", "known_error": "In our tests of r²SCAN on three crystals like wurtzite, d₃₃ was 2 to 20% from the measured one, and a soft crystal's coefficients, or those whose electrons' and atoms' parts largely cancel, can be much further off."}, "notes": ["The coefficients are the independent ones of one domain, in Voigt's notation, with x along a and y in the plane of a and b. e is for a held strain, and d for a free crystal.", "The values leave out spin–orbit coupling.", "The remaining notes are on the crystal's structure and ground state.", "In a wide-gap oxide of Ti, V, Nb, Ta, Mo or W, the gap in r²SCAN is typically 0 to 15% below the measured edge of absorption, by our tests."], "caution": "The crystal's structure or ground state is in some doubt; see the notes after the results.", "values": {"largest_longitudinal_e_C_per_m2": 0.2, "largest_longitudinal_d_pC_per_N": 3.7, "largest_shear_d_pC_per_N": 6.3, "size_of_hydrostatic_d_pC_per_N": 0.0, "largest_longitudinal_g_mV_m_per_N": 35.7, "largest_thickness_coupling_k2_percent": 0.3, "largest_shear_thickness_coupling_k2_percent": null, "largest_clamped_film_e31f_C_per_m2": 0.25, "largest_harvesting_figure_GPa": 0.6, "e_C_per_m2": {"e14": 0.17}, "d_pC_per_N": {"d14": 6.3}, "elastic_constants_GPa": {"C11": 155, "C12": 72.7, "C44": 27.5}}, "measured": ["Measured: C11 161.8 GPa (0 K, resonant ultrasound).", "Measured: C11 127.6 GPa (alpha, cubic, single crystal, 300 K, pulse-echo ultrasound).", "Measured: C12 75.5 GPa (0 K, resonant ultrasound).", "Measured: C44 29.4 GPa (0 K, resonant ultrasound).", "Measured: C44 26.2 GPa (alpha, cubic, single crystal, 300 K, pulse-echo ultrasound)."], "structure": {"cell": {"a": 9.209}, "sites": [["Zr", "4a", 0.2516, 0.2516, 0.2516], ["W", "4a", 0.5913, 0.5913, 0.5913], ["W", "4a", 0.8497, 0.8497, 0.8497], ["O", "4a", 0.484, 0.484, 0.484], ["O", "4a", 0.7409, 0.7409, 0.7409], ["O", "12b", 0.036, 0.8064, 0.8166], ["O", "12b", 0.0441, 0.3035, 0.188]], "relaxed_in": "r²SCAN", "starting_structure": "a measured one from the Crystallography Open Database"}, "ground_state": {"method": "r²SCAN", "program": "dft", "energy_above_hull_meV_per_atom": 47, "magnetic_order": "none"}, "notes_on_the_results": {"notes": ["The longitudinal e is largest in size along [111], at +0.20 C/m². Of that, +0.24 comes from the electrons with the atoms held, and −0.04 from the atoms' shifts.", "A plate's most nearly longitudinal thickness vibration has a coupling k² of up to 0.3%, with the plate's normal along [111]. Along it, the static permittivity with the cell held is 11.5, and the stiffness against stretching is 137 GPa. A shear thickness vibration's k² is too unsure to count as a result, since a small error in the forces would change it by more than a quarter.", "In a film that its substrate holds in the plane, the transverse coefficient e₃₁,f, which is the charge on its faces for a stretch in the plane, is up to 0.25 C/m² in size, with the film's normal along (x, y, z) = (0.44, 0.44, 0.79). The harvesting figure e₃₁,f²/ε is up to 0.6 GPa, with the normal along (x, y, z) = (0.44, 0.44, 0.79), where the film's relative permittivity is 11.5.", "In size, the largest longitudinal d is 3.7 pC/N, along [111]. The largest voltage coefficient g of a plate with electrodes on its faces, which is d over the free crystal's permittivity, both along its normal, is 35.7 mV m/N, along [111]. The largest shear coefficient of any cut is 6.3 pC/N in size, with the field along [001], and the shear in the plane normal to the field. The crystal isn't polar, so an equal pressure on all sides gives no polarisation.", "Those oversensitive figures came out as follows: the shear k² 1.1%.", "The remaining notes are on the crystal's structure and ground state.", "Another structure of this formula, one built by analogy with a form of ZrMo₂O₈, in space group C2/m, lies 5 meV per atom below the crystal."]}, "run_times": {"this_property": ["r²SCAN DFPT Γ-point phonons, permittivity and Born charges with their ground state (44 atoms, 3×3×3 k-mesh): 56 min on 16 vCPUs (Intel Xeon).", "r²SCAN single point with Berry-phase polarisation (44 atoms, 3×3×3 k-mesh): 1.7 min on 4 vCPUs (AMD EPYC).", "r²SCAN single point with Berry-phase polarisation, 2 runs (44 atoms, 3×3×3 k-mesh): 1.8 to 2.6 min each on 16 vCPUs.", "Together these used 16 vCPU-hours."]}}